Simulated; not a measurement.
{"material": "Ca₀.₅Pb₀.₅HfO₃/Ba₀.₅Sr₀.₅TiO₃ on Ca₀.₅Pb₀.₅HfO₃(001)", "family": "junctions of perovskite oxides", "design": {"substrate": "Ca0.5Pb0.5HfO3", "face": "001", "first": "Ca0.5Pb0.5HfO3", "second": "Ba0.5Sr0.5TiO3"}, "junction": "Ca₀.₅Pb₀.₅HfO₃/Ba₀.₅Sr₀.₅TiO₃ on Ca₀.₅Pb₀.₅HfO₃(001)", "structure": "perovskite", "substrate": "Ca₀.₅Pb₀.₅HfO₃", "face": "(001)", "method": {"program": "dft", "version": "0.2.0 for most permittivities and relaxations of superlattices", "settings": "PAW at 520 eV. Each layer is relaxed in r²SCAN as a strained bulk crystal. Its band edges are those of a dielectric-dependent hybrid, which is PBE0 with its share of exact exchange set once to the inverse of the layer's electronic permittivity in r²SCAN. r²SCAN adds the shifts from a finer k-mesh and from spin–orbit coupling. The potentials at the atoms of an r²SCAN superlattice line up the two layers, whose middles are held while the interfaces relax, and the barriers are the mean of its two interfaces'."}, "check_against_measurements": {"summary": "The barrier for holes was compared with five measured junctions (Schafranek et al., 2011; Treske et al., 2015; Baniecki et al., 2017; Kim et al., 2019; Hoffmann et al., 2026), which are too few for a verdict. Two of the five are photoemission values that their authors think 0.3 and 0.4 eV too small, and two more junctions were left out since laboratories disagree. Its mean error was 0.58 eV in a value, more than the measured values' mean size of 0.34 eV, and 0.43 eV in a change between two junctions, which beats predicting no change (0.73 eV) only through one of the five. Two barriers calculated as 1.1 eV were measured as 0.16 and 0.30 eV, and one calculated as −0.54 eV as 0.15 eV. HSE06, which hadn't been chosen beforehand, did better on the same five, with 0.37 eV in a value and 0.16 eV in a change. The barrier for electrons did worse than predicting no change, with a mean error of 1.2 eV on six junctions, whose values were derived from valence offsets and gaps, or from tunnelling fits that their authors call underestimates (Kim et al., 2017 and 2019; Cho et al., 2021). Alloys and the gaps are unchecked.", "properties": {"barrier for holes": {"bar": "missed, with too few cases, an error in a change of 0.43 eV, against a bar of 0.35 and 0.73 for predicting no change, and an error in a value of 0.58 eV, against a bar of 0.17", "least_change_taken_as_resolved": "0.75 eV"}}, "failed": {"barrier for electrons": "an error in a change of 0.83 eV, against a bar of 0.13 and 0.27 for predicting no change"}}, "warnings": "An alloy is one small ordered cell, the interfaces are undoped, and the atoms don't vibrate. Whether a layer could be grown, or would relax its strain, separate or take another structure, is untested. Each bulk layer keeps a centre of inversion, so a ferroelectric is calculated unpolarised. The superlattice's free planes can polarise. In five junctions with a titanate, barring their moves in the plane changed the r²SCAN line-up by up to 0.05 eV. Relaxed in the DFT code's r²SCAN, eleven alloys' lattice constants lay from 0.1% below to 0.8% above the interpolated ones, so an alloy's strains can be out by that much. Two B cations in equal amounts are in rock-salt order, whose gap may be far from a random alloy's. The layers share an AO plane at one interface and a BO₂ plane at the other, and the barriers are the mean of the two. Those planes leave no charge even where the cations' valences differ, so any electron gas is left out.", "definitions": "The barrier for electrons is the second layer's conduction edge less the first's, and that for holes is the first's valence edge less the second's. Of the four methods, the last is the result, and the only one that the check against measurements speaks of. The substrate only sets the lattice in the plane. Strain is positive under tension, against a lattice that in an alloy is interpolated linearly between calculated ones.", "barriers_from_the_first_layer_into_the_second_eV": {"r²SCAN": {"electrons": -2.257, "holes": 0.552}, "HSE06": {"electrons": -2.074, "holes": 0.83}, "dielectric-dependent hybrid": {"electrons": -2.202, "holes": 0.588}, "that hybrid with spin–orbit coupling": {"electrons": -1.843, "holes": 0.591}}, "calculated_alignment": "staggered (type II)", "layers": [{"material": "Ca₀.₅Pb₀.₅HfO₃", "is_an_ordered_model_of_an_alloy": true, "strains_along_the_cell_vectors_in_the_plane_percent": [0.0, 0.0], "principal_strains_in_the_plane_percent": [0.0, 0.0], "strain_along_the_growth_percent": 0.07, "mean_bonds_A": {"Hf–O": 2.086}, "mean_B_O_B_angles_degrees": {"in the plane": 152.7, "across the plane": 151.8}, "electronic_permittivity_r2scan": 4.85, "share_of_exact_exchange": 0.206, "orbitals_of_the_edges_r2scan": {"valence": {"O 2p": 0.745, "Pb 6s": 0.245}, "conduction": {"O 2s": 0.113, "O 2p": 0.12, "Hf 5s": 0.006, "Hf 6s": 0.02, "Hf 5d": 0.13, "Ca 4s": 0.089, "Pb 6p": 0.516}}, "gap_eV": {"r²SCAN": 3.768, "HSE06": 4.374, "dielectric-dependent hybrid": 4.755, "that hybrid with spin–orbit coupling": 4.387}, "structure_before_relaxing_A": {"symbols": ["O", "O", "O", "O", "O", "O", "O", "O", "O", "O", "O", "O", "Hf", "Hf", "Hf", "Hf", "Ca", "Pb", "Ca", "Pb"], "cell": [[5.727, 0.0, 0.0], [0.0, 5.727, 0.0], [0.0, 0.0, 8.1]], "positions": [[1.288575, 1.574925, -0.20248], [4.152075, 1.288575, 0.20248], [1.574925, 4.438425, -0.20248], [4.438425, 4.152075, 0.20248], [0.286378, 0.0, 2.025], [2.577122, 2.8635, 2.025], [1.288575, 1.574925, 4.25248], [4.152075, 1.288575, 3.84752], [1.574925, 4.438425, 4.25248], [4.438425, 4.152075, 3.84752], [-0.286378, 0.0, 6.075], [3.149878, 2.8635, 6.075], [0.0, 0.0, 0.0], [2.8635, 2.8635, 0.0], [0.0, 0.0, 4.05], [2.8635, 2.8635, 4.05], [2.8635, 0.0, 2.025], [0.0, 2.8635, 2.025], [2.8635, 0.0, 6.075], [0.0, 2.8635, 6.075]]}, "structure_after_relaxing_A": {"symbols": ["O", "O", "O", "O", "O", "O", "O", "O", "O", "O", "O", "O", "Hf", "Hf", "Hf", "Hf", "Ca", "Pb", "Ca", "Pb"], "cell": [[5.727, 0.0, 0.0], [0.0, 5.727, 0.0], [0.0, 0.0, 8.10531]], "positions": [[1.229906, 1.63272, 7.772751], [4.029849, 1.17041, 0.399396], [1.697151, 4.55659, 7.705914], [4.497094, 4.09428, 0.332559], [0.53761, 0.003711, 2.026328], [2.443192, 3.094659, 2.026328], [1.229906, 1.63272, 4.385214], [4.029849, 1.17041, 3.653259], [1.697151, 4.55659, 4.452052], [4.497094, 4.09428, 3.720096], [5.18939, -0.003711, 6.078983], [3.283808, 2.632341, 6.078983], [-0.0, -0.0, 0.0], [2.8635, 2.8635, 0.0], [-0.0, -0.0, 4.052655], [2.8635, 2.8635, 4.052655], [2.904306, -0.213137, 2.026328], [-0.057579, 2.742877, 2.026328], [2.822694, 0.213137, 6.078983], [0.057579, 2.984123, 6.078983]]}}, {"material": "Ba₀.₅Sr₀.₅TiO₃", "is_an_ordered_model_of_an_alloy": true, "strains_along_the_cell_vectors_in_the_plane_percent": [2.52, 2.52], "principal_strains_in_the_plane_percent": [2.52, 2.52], "strain_along_the_growth_percent": -1.57, "mean_bonds_A": {"Ti–O": 1.998}, "mean_B_O_B_angles_degrees": {"in the plane": 178.2, "across the plane": 179.8}, "electronic_permittivity_r2scan": 5.9, "share_of_exact_exchange": 0.169, "orbitals_of_the_edges_r2scan": {"valence": {"O 2p": 0.999}, "conduction": {"Ti 3d": 0.999}}, "gap_eV": {"r²SCAN": 2.063, "HSE06": 3.131, "dielectric-dependent hybrid": 3.141, "that hybrid with spin–orbit coupling": 3.135}, "structure_before_relaxing_A": {"symbols": ["O", "O", "O", "O", "O", "O", "O", "O", "O", "O", "O", "O", "Ti", "Ti", "Ti", "Ti", "Ba", "Sr", "Ba", "Sr"], "cell": [[5.727, 0.0, 0.0], [0.0, 5.727, 0.0], [0.0, 0.0, 7.782719]], "positions": [[1.288575, 1.574925, -0.194563], [4.152075, 1.288575, 0.194563], [1.574925, 4.438425, -0.194563], [4.438425, 4.152075, 0.194563], [0.286357, 0.0, 1.94568], [2.577143, 2.8635, 1.94568], [1.288575, 1.574925, 4.085922], [4.152075, 1.288575, 3.696796], [1.574925, 4.438425, 4.085922], [4.438425, 4.152075, 3.696796], [-0.286357, 0.0, 5.837039], [3.149857, 2.8635, 5.837039], [0.0, 0.0, 0.0], [2.8635, 2.8635, 0.0], [0.0, 0.0, 3.891359], [2.8635, 2.8635, 3.891359], [2.8635, 0.0, 1.94568], [0.0, 2.8635, 1.94568], [2.8635, 0.0, 5.837039], [0.0, 2.8635, 5.837039]]}, "structure_after_relaxing_A": {"symbols": ["O", "O", "O", "O", "O", "O", "O", "O", "O", "O", "O", "O", "Ti", "Ti", "Ti", "Ti", "Ba", "Sr", "Ba", "Sr"], "cell": [[5.727, 0.0, 0.0], [0.0, 5.727, 0.0], [0.0, 0.0, 7.775691]], "positions": [[1.408953, 1.454548, 7.774247], [4.318522, 1.454984, 0.001913], [1.408478, 4.272016, 7.773778], [4.318047, 4.272452, 0.001444], [0.002361, -3.2e-05, 1.943923], [2.860697, 2.863798, 1.943923], [1.408953, 1.454548, 3.88929], [4.318522, 1.454984, 3.885932], [1.408478, 4.272016, 3.889759], [4.318047, 4.272452, 3.886401], [5.724639, 3.2e-05, 5.831768], [2.866303, 2.863202, 5.831768], [-0.0, 0.0, 0.0], [2.8635, 2.8635, 0.0], [-0.0, 0.0, 3.887846], [2.8635, 2.8635, 3.887846], [2.863456, -3.1e-05, 1.943923], [0.000844, 2.864025, 1.943923], [2.863544, 3.1e-05, 5.831768], [-0.000844, 2.862975, 5.831768]]}}], "superlattice": {"thicknesses_A": {"Ba₀.₅Sr₀.₅TiO₃": 21.4, "Ca₀.₅Pb₀.₅HfO₃": 26.3}, "atoms_held": [1, 3, 6, 8, 11, 14, 17, 20, 23, 26, 29, 31, 34, 36, 39, 42, 45, 48, 51, 53, 56, 59, 63, 66, 70, 73, 76, 79, 82, 85, 89, 92, 95, 98, 102, 105, 108, 111, 115, 118], "structure_before_relaxing_A": {"symbols": ["O", "O", "O", "O", "O", "O", "O", "O", "O", "O", "O", "O", "O", "O", "O", "O", "O", "O", "O", "O", "O", "O", "O", "O", "O", "O", "O", "O", "O", "O", "O", "O", "O", "Ti", "Ti", "Ti", "Ti", "Ti", "Ti", "Ti", "Ti", "Ti", "Ti", "Ti", "Ba", "Ba", "Ba", "Sr", "Sr", "Sr", "Ba", "Ba", "Sr", "Sr", "Sr", "O", "O", "O", "O", "O", "O", "O", "O", "O", "O", "O", "O", "O", "O", "O", "O", "O", "O", "O", "O", "O", "O", "O", "O", "O", "O", "O", "O", "O", "O", "O", "O", "O", "O", "O", "O", "O", "O", "O", "Hf", "Hf", "Hf", "Hf", "Hf", "Hf", "Hf", "Hf", "Hf", "Hf", "Hf", "Hf", "Hf", "Ca", "Ca", "Ca", "Pb", "Pb", "Pb", "Ca", "Ca", "Ca", "Ca", "Pb", "Pb", "Pb"], "cell": [[5.727, 0.0, 0.0], [0.0, 5.727, 0.0], [0.0, 0.0, 47.725408]], "positions": [[1.408953, 1.454548, 47.723964], [1.408953, 1.454548, 7.774247], [1.408953, 1.454548, 15.549938], [4.318522, 1.454984, 7.777604], [4.318522, 1.454984, 15.553295], [1.408478, 4.272016, 47.723495], [1.408478, 4.272016, 7.773778], [1.408478, 4.272016, 15.549469], [4.318047, 4.272452, 7.777135], [4.318047, 4.272452, 15.552826], [0.002361, 5.726968, 1.943923], [0.002361, 5.726968, 9.719614], [0.002361, 5.726968, 17.495305], [2.860697, 2.863798, 1.943923], [2.860697, 2.863798, 9.719614], [2.860697, 2.863798, 17.495305], [1.408953, 1.454548, 3.88929], [1.408953, 1.454548, 11.664981], [1.408953, 1.454548, 19.440672], [4.318522, 1.454984, 3.885932], [4.318522, 1.454984, 11.661623], [4.318522, 1.454984, 19.437314], [1.408478, 4.272016, 3.889759], [1.408478, 4.272016, 11.66545], [1.408478, 4.272016, 19.441141], [4.318047, 4.272452, 3.886401], [4.318047, 4.272452, 11.662092], [4.318047, 4.272452, 19.437783], [5.724639, 3.2e-05, 5.831768], [5.724639, 3.2e-05, 13.607459], [2.866303, 2.863202, 5.831768], [2.866303, 2.863202, 13.607459], [2.866303, 2.863202, 21.38315], [0.0, 0.0, -0.0], [0.0, 0.0, 7.775691], [0.0, 0.0, 15.551382], [2.8635, 2.8635, 7.775691], [2.8635, 2.8635, 15.551382], [0.0, 0.0, 3.887846], [0.0, 0.0, 11.663537], [0.0, 0.0, 19.439228], [2.8635, 2.8635, 3.887846], [2.8635, 2.8635, 11.663537], [2.8635, 2.8635, 19.439228], [2.863456, 5.726969, 1.943923], [2.863456, 5.726969, 9.719614], [2.863456, 5.726969, 17.495305], [0.000844, 2.864025, 1.943923], [0.000844, 2.864025, 9.719614], [0.000844, 2.864025, 17.495305], [2.863544, 3.1e-05, 5.831768], [2.863544, 3.1e-05, 13.607459], [5.726156, 2.862975, 5.831768], [5.726156, 2.862975, 13.607459], [5.726156, 2.862975, 21.38315], [1.229906, 1.63272, 23.076918], [1.229906, 1.63272, 31.182229], [1.229906, 1.63272, 39.287538], [4.029849, 1.17041, 23.808874], [4.029849, 1.17041, 31.914184], [4.029849, 1.17041, 40.019494], [4.029849, 1.17041, 0.399396], [1.697151, 4.55659, 23.010082], [1.697151, 4.55659, 31.115392], [1.697151, 4.55659, 39.220702], [4.497094, 4.09428, 23.742036], [4.497094, 4.09428, 31.847347], [4.497094, 4.09428, 39.952656], [4.497094, 4.09428, 0.332559], [0.53761, 0.003711, 25.435806], [0.53761, 0.003711, 33.541115], [0.53761, 0.003711, 41.646426], [2.443192, 3.094659, 25.435806], [2.443192, 3.094659, 33.541115], [2.443192, 3.094659, 41.646426], [1.229906, 1.63272, 27.794692], [1.229906, 1.63272, 35.900002], [1.229906, 1.63272, 44.005312], [4.029849, 1.17041, 27.062737], [4.029849, 1.17041, 35.168046], [4.029849, 1.17041, 43.273356], [1.697151, 4.55659, 27.86153], [1.697151, 4.55659, 35.96684], [1.697151, 4.55659, 44.07215], [4.497094, 4.09428, 27.129574], [4.497094, 4.09428, 35.234883], [4.497094, 4.09428, 43.340194], [5.18939, 5.723289, 21.38315], [5.18939, 5.723289, 29.488461], [5.18939, 5.723289, 37.593771], [5.18939, 5.723289, 45.69908], [3.283808, 2.632341, 29.488461], [3.283808, 2.632341, 37.593771], [3.283808, 2.632341, 45.69908], [0.0, 0.0, 23.409478], [0.0, 0.0, 31.514788], [0.0, 0.0, 39.620098], [2.8635, 2.8635, 23.409478], [2.8635, 2.8635, 31.514788], [2.8635, 2.8635, 39.620098], [2.8635, 2.8635, -0.0], [0.0, 0.0, 27.462132], [0.0, 0.0, 35.567443], [0.0, 0.0, 43.672753], [2.8635, 2.8635, 27.462132], [2.8635, 2.8635, 35.567443], [2.8635, 2.8635, 43.672753], [2.904306, 5.513863, 25.435806], [2.904306, 5.513863, 33.541115], [2.904306, 5.513863, 41.646426], [5.669421, 2.742877, 25.435806], [5.669421, 2.742877, 33.541115], [5.669421, 2.742877, 41.646426], [2.822694, 0.213137, 21.38315], [2.822694, 0.213137, 29.488461], [2.822694, 0.213137, 37.593771], [2.822694, 0.213137, 45.69908], [0.057579, 2.984123, 29.488461], [0.057579, 2.984123, 37.593771], [0.057579, 2.984123, 45.69908]]}, "structure_after_relaxing_A": {"symbols": ["O", "O", "O", "O", "O", "O", "O", "O", "O", "O", "O", "O", "O", "O", "O", "O", "O", "O", "O", "O", "O", "O", "O", "O", "O", "O", "O", "O", "O", "O", "O", "O", "O", "Ti", "Ti", "Ti", "Ti", "Ti", "Ti", "Ti", "Ti", "Ti", "Ti", "Ti", "Ba", "Ba", "Ba", "Sr", "Sr", "Sr", "Ba", "Ba", "Sr", "Sr", "Sr", "O", "O", "O", "O", "O", "O", "O", "O", "O", "O", "O", "O", "O", "O", "O", "O", "O", "O", "O", "O", "O", "O", "O", "O", "O", "O", "O", "O", "O", "O", "O", "O", "O", "O", "O", "O", "O", "O", "O", "Hf", "Hf", "Hf", "Hf", "Hf", "Hf", "Hf", "Hf", "Hf", "Hf", "Hf", "Hf", "Hf", "Ca", "Ca", "Ca", "Pb", "Pb", "Pb", "Ca", "Ca", "Ca", "Ca", "Pb", "Pb", "Pb"], "cell": [[5.727, 0.0, 0.0], [0.0, 5.727, 0.0], [0.0, 0.0, 47.725408]], "positions": [[1.421768, 1.39864, 47.47293], [1.408953, 1.454548, 7.774247], [1.340774, 1.417136, 15.559166], [4.318522, 1.454984, 7.777604], [4.259911, 1.48698, 15.605428], [1.530918, 4.423176, 47.393842], [1.408478, 4.272016, 7.773778], [1.351637, 4.299013, 15.515808], [4.318047, 4.272452, 7.777135], [4.264753, 4.238244, 15.575797], [0.137294, 5.64874, 1.939795], [0.002361, 5.726968, 9.719614], [0.025206, 5.647464, 17.525288], [2.6745, 2.849928, 1.968094], [2.860697, 2.863798, 9.719614], [2.699908, 2.903773, 17.503663], [1.382154, 1.404385, 3.939724], [1.408953, 1.454548, 11.664981], [1.440545, 1.358418, 19.551997], [4.354012, 1.407325, 3.822868], [4.318522, 1.454984, 11.661623], [4.358638, 1.562413, 19.252607], [1.418584, 4.214987, 3.967212], [1.408478, 4.272016, 11.66545], [1.349296, 4.316645, 19.636213], [4.257598, 4.212623, 3.841556], [4.318047, 4.272452, 11.662092], [4.186679, 4.318529, 19.484275], [5.693764, -0.038023, 5.836299], [5.724639, 3.2e-05, 13.607459], [2.898026, 2.832888, 5.844453], [2.866303, 2.863202, 13.607459], [3.083202, 2.586338, 21.355102], [-0.050601, 0.071029, -0.09358], [0.0, 0.0, 7.775691], [0.142835, -0.010931, 15.567401], [2.8635, 2.8635, 7.775691], [3.008103, 2.868248, 15.569826], [0.012384, 0.158746, 3.863647], [0.0, 0.0, 11.663537], [0.148403, 0.016901, 19.488676], [2.828455, 3.005571, 3.90368], [2.8635, 2.8635, 11.663537], [3.057156, 2.857519, 19.453774], [2.854314, 5.768859, 1.944355], [2.863456, 5.726969, 9.719614], [2.927242, 5.727717, 17.509887], [-0.010444, 2.961715, 2.020756], [0.000844, 2.864025, 9.719614], [0.126258, 2.877412, 17.471634], [2.868235, 0.032894, 5.849104], [2.863544, 3.1e-05, 13.607459], [5.708135, 2.926608, 5.874346], [5.726156, 2.862975, 13.607459], [5.770055, 2.895061, 21.297161], [1.12514, 1.739086, 23.230751], [1.229906, 1.63272, 31.182229], [1.232322, 1.631459, 39.289316], [3.992805, 1.114113, 23.736621], [4.029849, 1.17041, 31.914184], [4.030136, 1.172312, 40.018956], [4.3864, 1.402298, 0.173117], [1.751504, 4.600162, 22.963889], [1.697151, 4.55659, 31.115392], [1.694647, 4.556036, 39.212547], [4.585363, 4.01068, 23.502715], [4.497094, 4.09428, 31.847347], [4.49411, 4.098864, 39.948636], [4.433071, 4.271406, 0.101172], [0.501653, -0.056255, 25.42026], [0.53761, 0.003711, 33.541115], [0.536427, -0.012057, 41.645766], [2.488709, 3.147094, 25.411671], [2.443192, 3.094659, 33.541115], [2.447881, 3.110853, 41.636076], [1.223332, 1.642414, 27.745997], [1.229906, 1.63272, 35.900002], [1.206958, 1.657527, 43.952711], [4.014507, 1.169179, 27.050666], [4.029849, 1.17041, 35.168046], [4.024316, 1.147953, 43.278832], [1.689235, 4.562544, 27.856147], [1.697151, 4.55659, 35.96684], [1.722783, 4.571844, 44.075621], [4.494464, 4.100148, 27.155625], [4.497094, 4.09428, 35.234883], [4.523307, 4.073222, 43.383607], [5.365837, 5.849793, 21.347048], [5.192964, 5.738054, 29.485654], [5.18939, 5.723289, 37.593771], [5.287553, 5.734096, 45.725347], [3.274044, 2.631112, 29.481264], [3.283808, 2.632341, 37.593771], [3.249821, 2.612226, 45.65549], [0.051112, -0.008347, 23.393343], [0.0, 0.0, 31.514788], [-0.000589, -0.000699, 39.616382], [2.854682, 2.840979, 23.388355], [2.8635, 2.8635, 31.514788], [2.867107, 2.865697, 39.61209], [2.889196, 2.918459, -0.080606], [-0.016752, 0.005384, 27.460727], [0.0, 0.0, 35.567443], [0.020328, -0.004302, 43.667504], [2.871956, 2.876026, 27.455699], [2.8635, 2.8635, 35.567443], [2.85784, 2.851671, 43.64814], [2.881291, 5.542091, 25.434079], [2.904306, 5.513863, 33.541115], [2.908492, 5.515467, 41.63939], [5.705131, 2.762055, 25.364112], [5.669421, 2.742877, 33.541115], [5.676398, 2.740548, 41.658917], [2.982326, 0.091783, 21.277233], [2.81928, 0.212176, 29.481474], [2.822694, 0.213137, 37.593771], [2.820552, 0.187421, 45.717556], [0.061927, 2.982683, 29.46786], [0.057579, 2.984123, 37.593771], [0.038064, 2.985059, 45.769038]]}}, "run_times": ["r²SCAN relaxation of a strained layer in the DFT code, 4 runs (20 atoms): 50 to 107 s each on 16 vCPUs (AMD EPYC, Intel Xeon).", "r²SCAN bands and permittivity of a strained layer in the DFT code, 2 runs (20 atoms): 68 to 97 s each on 16 vCPUs (AMD EPYC).", "r²SCAN, HSE06, dielectric-dependent hybrid and spin–orbit levels of a strained layer in the DFT code, 2 runs (20 atoms): 209 to 272 s each on 16 vCPUs (AMD EPYC, Intel Xeon).", "r²SCAN relaxation of the superlattice (120 atoms): 416 s on 16 vCPUs (AMD EPYC)."]}